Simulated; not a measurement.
{"formula": "V6RuGa", "space_group": "Pm-3", "property": "optical response and colour of a metal", "method": {"name": "r²SCAN", "program": "dft", "known_error": "In our tests on 21 metals, its reflectance near 633 nm missed the measured one by 4 percentage points in the median, but by 19 to 28 in copper, TiN and AuAl₂, and in an earlier test by 38 in VN."}, "notes": ["The spectrum is that of independent particles, without local fields or spin–orbit coupling. The free electrons' damping isn't calculated, but taken as 0.1 eV. The transitions between bands are smeared by 0.1 eV, and their lifetimes, which would smooth peaks and dips, are left out.", "A reflectance is a flat surface's at normal incidence, and the colour is that of its mirror reflection in daylight. They and ε are means over polarisations. The film is free-standing and has that mean ε, and the sunlight is AM1.5G. The sphere is far smaller than the wavelength, and a value for a range is a mean over photon energy. The dip is the lowest clear local minimum from 390 to 750 nm, and its place is only rough.", "The lowest plasmon is taken as the first energy at which ε₁ rises through zero with an ε₂ under 2, or under 5 if that zero is sharp. The strongest peak of energy loss can lie far higher. Over 8 eV ε₁ often grazes zero, so the plasmon can be many eV wide, and another zero could have counted. Its energy hasn't been tested against measurement."], "structure": {"cell": {"a": 4.742}, "sites": [["V", "6f", 0.2462, 0, 0.5], ["Ru", "1a", 0, 0, 0], ["Ga", "1b", 0.5, 0.5, 0.5]], "relaxed_in": "r²SCAN", "starting_structure": "a calculated one, made by putting other elements into a structure from the Materials Project or the Crystallography Open Database and relaxing it with the learned potential PET-OMat"}, "values": {"unscreened_plasma_energy_of_free_electrons_eV": 3.29, "lowest_plasmon_eV": 17.98, "interband_onset_eV": null, "reflectance_percent": {"450 nm": 59, "550 nm": 62, "633 nm": 66, "650 nm": 67}, "permittivity_at_633_nm": {"ε1": -9.4, "ε2": 30}, "dip_in_reflectance": {"wavelength_nm": 420, "reflectance_percent": 56}, "interband_ε2": {"0.5 eV": 106, "0.75 eV": 83, "1 eV": 70, "1.25 eV": 61, "1.5 eV": 46, "2 eV": 29, "3 eV": 21, "5 eV": 12}, "plasmonic_quality_−ε1/ε2_at_633_nm": 0.31, "colour_CIELAB": {"L*": 83, "a*": 0, "b*": 3, "C*": 3}, "sunlight_absorbed_by_an_opaque_piece_percent": 33, "daylight_through_a_10_nm_film_percent": 15, "absorption_of_a_small_sphere_in_water_um2_per_um3": {"400 to 700 nm": 11, "700 to 1350 nm": 2.8}, "mean_interband_ε2_from_800_to_2500_nm": 71}, "ground_state": {"method": "r²SCAN", "program": "dft", "energy_above_hull_meV_per_atom": 26, "magnetic_order": "none"}, "notes_on_the_results": {"notes": ["The mean ε₁ first rises through zero at 0.44 eV, but with an ε₂ of 125 that is too damped to count as a plasmon. The lowest zero that is sharp, or has little loss, is the plasmon at 17.98 eV.", "The mean ε₂ of the transitions between bands is already over 1 at 0.3 eV, the lowest energy that is looked at, so no onset is given. A clear window, in which it stays under 1 just above the plasmon, is looked for only where the plasmon lies under 5 eV.", "The absorption of a small sphere of it in water has no strong, clear peak between 0.5 and 5 eV, but rises to 40 μm² per μm³ by 5 eV. The sphere's plasmon needs ε₁ near −3.5 and a small ε₂."]}, "run_times": {"this_property": ["r²SCAN single point with independent-particle optics (8 atoms, 9×9×9 k-mesh, 69 empty bands): 4.3 min on 4 vCPUs (AMD EPYC)."]}}